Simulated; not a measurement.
{"formula": "W4Al11", "space_group": "P-1", "property": "relaxed structure and formation energy", "method": {"name": "r²SCAN", "program": "our DFT code", "known_error": "On alloys and other crystals with few anions or none in our tests, it missed measured formation enthalpies by 0.05 eV per atom and volumes by 1.5% on average. Its competing phases and elements may have used any of our builds. Put on one zero, their energies agreed within 0.13 meV per atom in nine of ten, but about one magnetic run in fifty ended in another state."}, "notes": ["A learned potential took the relaxation's first steps, and DFT finished it. No distortion of lower symmetry was looked for, except any that an order of spins or orbitals brings, so the crystal may be unstable against one.", "The values with spin–orbit coupling rest on a further run, with no atom moved. All the others leave it out. In our tests on six compounds, our DFT code and VASP differed by 0.01 eV per atom on average in the coupling's effect on the formation energy.", "The hull is built from a list of measured and predicted phases of these elements, in the same method. Most of those were relaxed by a learned potential and then loosely by DFT, which in a few left the potential's cell as it was.", "In our tests the cohesive energies of 22 transition metals missed by 0.4 eV per atom on average, and a compound carries its elements' errors in proportion.", "The states at the Fermi level are averaged over about 0.1 eV.", "A label such as W1 counts that element's sites, in the structure's order.", "The formation energy is relative to bcc W and fcc Al.", "Our list of phases has no other structure of this formula, so none was compared."], "values": {"formation_energy_eV_per_atom": -0.136, "energy_above_hull_meV_per_atom": 64, "cohesive_energy_eV_per_atom": 4.89, "band_gap_eV": 0.0, "states_at_fermi_level_per_eV_per_atom": 0.31, "unenhanced_sommerfeld_coefficient_mJ_per_K2_per_mol_of_atoms": 0.73, "density_g_per_cm3": 7.26, "volume_Å3_per_atom": 15.74, "magnetic_order": "none", "formation_energy_with_spin_orbit_eV_per_atom": -0.124, "band_gap_with_spin_orbit_eV": 0.0, "states_at_fermi_level_with_spin_orbit_per_eV_per_atom": 0.31, "dimensions_of_bonding": 3, "is_polar": false, "nearest_neighbours_Å": {"W–Al": 2.55, "Al–Al": 2.59}, "neighbours": {"W1": "10 Al at 2.60 to 2.92 Å and 2 W at 2.65 and 3.37 Å", "W2": "10 Al at 2.55 to 2.80 Å and 2 W at 3.11 and 3.37 Å", "Al1": "2 W at 2.55 Å and 10 Al at 2.80 to 3.06 Å [distorted icosahedron]", "Al2": "3 W (1 at 2.60, 1 at 2.67 and 1 at 2.84 Å) and 8 Al at 2.67 to 3.14 Å", "Al3 and Al6": "7 Al at 2.59 to 3.19 Å and 4 W at 2.66 to 2.92 Å", "Al4": "8 Al at 2.59 to 3.19 Å and 4 W (2 at 2.64, 1 at 2.74 and 1 at 2.75 Å)", "Al5": "8 Al at 2.66 to 3.09 Å and 4 W (2 at 2.66, 1 at 2.76 and 1 at 2.80 Å)"}, "lowest_mixture_of_other_formulas": [{"formula": "W3Al8", "space_group": "C2/m", "share_of_atoms": 0.733, "formation_energy_eV_per_atom": -0.2, "structure_is_by_analogy": true}, {"formula": "WAl3", "space_group": "C2/m", "share_of_atoms": 0.267, "formation_energy_eV_per_atom": -0.199, "structure_is_by_analogy": true}], "energy_above_that_mixture_meV_per_atom": 64}, "structure": {"cell": {"a": 5.134, "b": 5.292, "c": 9.154, "alpha": 74.23, "beta": 88.44, "gamma": 80.58}, "sites": [["W", "2i", 0.3225, 0.8751, 0.586], ["W", "2i", 0.347, 0.6025, 0.1272], ["Al", "1a", 0, 0, 0], ["Al", "2i", 0.0796, 0.8527, 0.3157], ["Al", "2i", 0.1348, 0.56, 0.871], ["Al", "2i", 0.1481, 0.3183, 0.3755], ["Al", "2i", 0.4086, 0.349, 0.6311], ["Al", "2i", 0.4987, 0.0833, 0.1347]], "relaxed_in": "r²SCAN", "before_relaxation": {"source": "a guess, made by putting other elements into another crystal's structure, and relaxing or resizing it with learned potentials", "space_group": "P-1", "cell": {"a": 5.136, "b": 5.324, "c": 9.183, "alpha": 73.25, "beta": 88.78, "gamma": 80.59}, "sites": [["W", "2i", 0.3254, 0.8763, 0.587], ["W", "2i", 0.344, 0.6037, 0.1331], ["Al", "1a", 0, 0, 0], ["Al", "2i", 0.0792, 0.8426, 0.3206], ["Al", "2i", 0.1427, 0.5482, 0.8767], ["Al", "2i", 0.1458, 0.3101, 0.3703], ["Al", "2i", 0.4056, 0.3463, 0.6302], ["Al", "2i", 0.4876, 0.0915, 0.1294]]}}, "notes_on_the_results": {"notes": ["The relaxed crystal is itself among the listed phases, one built by analogy with a form of Cr₄Al₁₁.", "No lower state came from starting with parallel or opposed spins."]}, "run_times": {"relaxation_and_ground_state": ["The learned potential PET-MAD, first guess at the structure, which DFT may not use (15 atoms): 14 s on 4 vCPUs (AMD EPYC).", "Our DFT code, r²SCAN single point, 11 runs: from 8 s (15 atoms, 168 k-points, light settings) to 19 s (15 atoms, 168 k-points, spin-polarised, light settings) on 16 vCPUs, summing to 2.5 min.", "Our DFT code, r²SCAN relaxation (15 atoms, 196 k-points, 7 steps): 19 s on 16 vCPUs (AMD EPYC).", "Our DFT code, r²SCAN single point with band energies (15 atoms, 216 k-points, bands at 484 k-points): 16 s on 16 vCPUs (AMD EPYC).", "Our DFT code, r²SCAN single point with density of states (15 atoms, 96 k-points, 768-point k-mesh for the density of states): 14 s on 16 vCPUs (AMD EPYC).", "Our DFT code, r²SCAN+SOC single point with density of states (15 atoms, 96 k-points, 768-point k-mesh for the density of states): 48 s on 16 vCPUs (AMD EPYC).", "Together these used 67 vCPU-minutes."]}}